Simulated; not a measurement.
{"formula": "GdRuSi", "space_group": "P4/nmm", "property": "Bader charges", "method": {"name": "r²SCAN, with Bader's analysis of the density", "program": "our DFT code", "known_error": "In our tests on over 100 crystals, our DFT code's and VASP's mean charges of an element differed by 0.01 e in the median, and by about 0.3 e at most, in perchlorates, where our DFT code's match a calculation with all the electrons."}, "notes": ["A Bader charge is not an oxidation state: in a salt it's usually smaller, and in an alloy it also counts how the atoms share the space.", "Our own script averages the atoms' charges, and gives any maximum of the density on a bond between two like atoms of a non-metal or metalloid to those atoms.", "Electrons between the atoms, as in an electride, count as an atom's unless the density has a maximum there.", "The remaining notes are on the crystal's structure and ground state.", "r²SCAN can choose the wrong magnetic order in a metal."], "caution": "The crystal's structure or ground state is in some doubt; see the notes after the results.", "values": {"mean_charges_e": {"Gd": 1.39, "Ru": -1.05, "Si": -0.34}, "mean_basin_volumes_Å3": {"Gd": 20.3, "Ru": 18.6, "Si": 19.9}}, "structure": {"origin_choice": 2, "cell": {"a": 4.185, "c": 6.72}, "sites": [["Gd", "2c", 0.25, 0.25, 0.3225], ["Ru", "2a", 0.75, 0.25, 0], ["Si", "2c", 0.25, 0.25, 0.8212]], "relaxed_in": "r²SCAN", "starting_structure": "a measured one from the Crystallography Open Database"}, "ground_state": {"method": "r²SCAN", "program": "our DFT code", "energy_above_hull_meV_per_atom": 0, "magnetic_order": "ferromagnetic"}, "notes_on_the_results": {"notes": ["The remaining notes are on the crystal's structure and ground state.", "Learned potentials relaxed some other structures of this formula and put them higher, and DFT didn't calculate them, so one may still be lower."]}, "run_times": {"this_property": ["Our DFT code, r²SCAN single point with Bader charges (6 atoms, 784 k-points, spin-polarised): 56 s on 4 vCPUs (AMD EPYC)."]}}